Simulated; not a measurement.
{"formula": "Pb4FeSb6S14", "space_group": "P2_1/c", "property": "relaxed structure and ground state", "method": {"name": "vdW-DF3-opt2", "program": "VASP 6.6.1", "in_general": "The crystal is relaxed with density functional theory in VASP, a plane-wave PAW code, using vdW-DF3-opt2, a nonlocal van der Waals functional, with spin. DFT starts from a learned potential's guess (PET-MAD or PET-OMat) where that lies near the starting structure, and from the starting structure too where the guess goes far. A few collinear magnetic orders are tried wherever a moment survives, and the relaxation keeps the starting symmetry unless such an order lowers it. All this is at 0 K, for perfectly ordered crystals, without zero-point energy, spin–orbit coupling or a Hubbard U. VASP gives the energies, forces and stresses, and our own optimiser moves the atoms and the cell, with the stress corrected for the finite cutoff.", "caveats": ["Spin–orbit coupling, which is left out, may narrow or close this gap. In our tests on 186 insulators with lead, pooled over methods from PBE and r²SCAN to hybrids and G₀W₀, it took 0.3 eV off the gap in the median, and up to 1.4."]}, "structure": {"cell": {"a": 3.887, "b": 19.152, "c": 15.624, "beta": 90.54}, "sites": [["Pb", "4e", 0.0103, 0.136, 0.1739], ["Pb", "4e", 0.0146, 0.2404, 0.4239], ["Fe", "2a", 0, 0, 0], ["Sb", "4e", 0.47, 0.6599, 0.868], ["Sb", "4e", 0.4544, 0.5488, 0.1069], ["Sb", "4e", 0.4745, 0.0712, 0.8195], ["S", "4e", 0.0048, 0.6008, 0.5728], ["S", "4e", 0.0043, 0.0049, 0.2773], ["S", "4e", 0.0154, 0.1018, 0.4991], ["S", "4e", 0.0237, 0.2056, 0.7262], ["S", "4e", 0.4832, 0.7275, 0.4471], ["S", "4e", 0.4868, 0.6599, 0.1887], ["S", "4e", 0.4983, 0.5335, 0.4174]], "relaxed_in": "vdW-DF3-opt2", "starting_structure": "a measured one from the Crystallography Open Database", "before_relaxation": {"space_group": "P2_1/c", "cell": {"a": 4.024, "b": 19.074, "c": 15.737, "beta": 91.89}, "sites": [["Pb", "4e", 0.0362, 0.1406, 0.1823], ["Pb", "4e", 0.0585, 0.2398, 0.4253], ["Fe", "2a", 0, 0, 0], ["Sb", "4e", 0.3814, 0.6591, 0.87], ["Sb", "4e", 0.3819, 0.5488, 0.1042], ["Sb", "4e", 0.4109, 0.0633, 0.8198], ["S", "4e", 0.0126, 0.6063, 0.5812], ["S", "4e", 0.031, 0.0038, 0.2859], ["S", "4e", 0.0452, 0.1021, 0.503], ["S", "4e", 0.077, 0.2036, 0.7243], ["S", "4e", 0.4301, 0.7309, 0.4479], ["S", "4e", 0.4492, 0.6591, 0.1826], ["S", "4e", 0.4767, 0.5437, 0.4042]]}}, "values": {"volume_Å3_per_atom": 23.26, "density_g_per_cm3": 5.89, "formation_energy_eV_per_atom": -0.402, "band_gap_eV": 0.31, "least_direct_gap_eV": 0.33, "magnetic_order": "none"}, "measured": ["Measured at an unlisted temperature: a = 4.024 Å, b = 19.074 Å, c = 15.737 Å and β = 91.89° (Léone et al., Solid State Sciences, 2003; COD 9012800). The relaxed volume is 3.7% smaller. In the measured cell, the relaxed fractional coordinates put the farthest atom 0.36 Å from its measured place. One Fe atom's 6 nearest S in the measured crystal lie at a mean of 2.56 Å, and in the relaxed one the same atoms lie at a mean of 2.36 Å. Either the calculation or the measurement may be at fault, since published coordinates are often much less sure than the cell."], "notes_on_the_results": {"notes": ["Relaxed Pb₄FeSb₆S₁₄: space group P2_1/c, 50 atoms in the primitive cell, 23.26 Å³ per atom, 5.89 g/cm³", "Neighbours: Pb1 has 8 S at 2.93 to 3.25 Å. Pb2 has 7 S at 2.86 to 3.26 Å. Fe has 6 S (2 at 2.24, 2 at 2.41 and 2 at 2.42 Å) [FeS₆ octahedron, angles 73 to 107°]. Sb1 has 5 S (3 at 2.49 to 2.62 and 2 at 3.03 to 3.08 Å). Sb2 and Sb3 have 5 S at 2.48 to 2.93 Å [more S from 3.43 Å]. S1 has 1 Fe at 2.24 Å, 2 Sb at 2.59 and 2.68 Å and 1 Pb at 3.04 Å. S2 has 4 Sb at 2.69 to 2.93 Å and 1 Pb at 2.99 Å. S3 has 4 Sb at 2.65 to 3.08 Å and 1 Pb at 2.90 Å. S4 has 2 Sb at 2.56 and 2.62 Å (97° apart) and 2 Pb at 3.14 and 3.26 Å. S5 and S6 have 1 Sb at 2.48 to 2.49 Å and 4 Pb at 2.86 to 3.25 Å. S7 has 2 Fe at 2.41 and 2.42 Å, 1 Sb at 2.52 Å and 2 Pb at 3.10 and 3.12 Å. The shortest Sb–Sb distance is 3.39 Å, Fe–Sb 3.65 Å, Pb–Fe 3.76 Å, Pb–Pb 3.89 Å and Fe–Fe 3.89 Å.", "DFT ends in this structure both from the starting structure and from a learned potential's guess.", "Formation energy: −0.402 eV per atom, from fcc Pb (space group Fm-3m), ferromagnetic bcc Fe (space group Im-3m), rhombohedral Sb (space group R-3m) and orthorhombic S₈ (space group Fddd).", "Magnetism: no moments. No lower state came from starting with parallel or opposed spins. The first, coarse run had moments, which died in the relaxation.", "Band gap (vdW-DF3-opt2): 0.31 eV, indirect, from a point near k = (0.07, 0, 0.06) to a point near k = (0, 0, 0.33). At their nearest, the two edges' k-points lie 0.16 Å⁻¹ apart. The least direct gap is 0.33 eV, at a point near k = (0, 0, 0.29). Spin–orbit coupling, which is left out, may narrow or close this gap. In our tests on 186 insulators with lead, pooled over methods from PBE and r²SCAN to hybrids and G₀W₀, it took 0.3 eV off the gap in the median, and up to 1.4. Here k is in the reciprocal axes of the conventional cell."]}, "run_times": {"this_calculation": ["The learned potential PET-OMat, first guess at the structure, which DFT may not use (50 atoms): 16 s on 4 vCPUs (AMD EPYC).", "VASP, vdW-DF3-opt2 single point, 8 runs (50 atoms): from 11 min (8 k-points, light settings) to 34 min (6 k-points, spin-polarised, light settings) on 32 vCPUs, summing to 3.2 h.", "The learned potential PET-OMat, finite-difference Hessian to precondition DFT's relaxation, 5 runs (50 atoms): 16 to 18 s each on 4 vCPUs (AMD EPYC), summing to 83 s.", "VASP, vdW-DF3-opt2 relaxation, 5 runs (50 atoms): from 53 min (16 k-points, 3 steps) to 9.7 h (16 k-points, spin-polarised, 14 steps) on 32 vCPUs, summing to 26 h.", "VASP, vdW-DF3-opt2 single point with band energies (50 atoms, 16 k-points, bands at 143 k-points): 5.3 h on 32 vCPUs (AMD EPYC).", "Together these used 1117 vCPU-hours."]}}